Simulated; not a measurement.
{"material": "Ta(110) on Ta₂Si(101) (CuAl₂ structure)", "family": "metal films on silicides and a germanide", "design": {"metal": "Ta(110)", "substrate": "Ta2Si(101)"}, "interface": "Ta(110) on Ta₂Si(101) (CuAl₂ structure)", "metal_structure": "bcc", "model": "A clean film on a clean face, at 0 K. It is strained to a common cell with at least six of its atoms to a layer, and never to a smaller one or a multiple of that, even where the two lattices match, so it usually meets the face at many different sites. The work of adhesion is the work to part them, or twice the metal's surface energy if that is less. The contact angle follows from it by the Young–Dupré equation.", "method": "r²SCAN+rVV10 with PAW at 450 eV, in the DFT code. The learned potential PET-MAD searched for the face's reconstruction and the film's placing, and DFT relaxed the lowest that it found, with the ceramic's lower half held and the film's outer layers rigid. There is no dipole correction. Each material's crystal and surface energy, and an insulator's band edges, were calculated once beforehand, and aren't among this design's timed runs.", "check_against_measurements": {"summary": "No measurement of wetting was found for these crystals, so the values are unchecked. On insulating oxides and halides, the same method's changes were 0.73 J/m² off, against 0.84 for predicting none.", "properties": {}}, "known_limit": "The work to part is the strained film's, while the metal's surface energy is the unstrained one. The contact angle, the cap on the work of adhesion and any interface energy therefore mix the two, and may be biased where the strain changes the film's area by over 5%, as it does in this cell. The size of that bias wasn't calculated.", "work_of_adhesion_J_per_m2": 4.7, "work_to_part_J_per_m2": 4.7, "work_to_part_before_sides_relax_J_per_m2": 5.37, "work_to_part_by_PET_MAD_J_per_m2": 4.21, "given_back_as_sides_relax_J_per_m2": {"film": 0.49, "ceramic": 0.19}, "contact_angle_degrees": 50, "metal_surface_energy_J_per_m2": 2.86, "ceramic_surface_energy_mean_of_both_faces_J_per_m2": 3.06, "first_layer_above_highest_ceramic_atom_angstrom": 1.99, "first_layer_to_nearest_ceramic_atom": {"Ta–Ta": {"least_angstrom": 2.52, "mean_angstrom": 2.78, "film_atoms": 15, "film_atoms_near_the_least": 12, "near_means_within_angstrom": 0.35}, "Ta–Si": {"least_angstrom": 2.58, "mean_angstrom": 2.79, "film_atoms": 15, "film_atoms_near_the_least": 13, "near_means_within_angstrom": 0.35}}, "in_the_top_angstrom_of_a_cell_of_the_bare_face": "1 Si and 2 Ta", "area_angstrom2": 122.4, "film_principal_strains": [0.0479, 0.0137], "angle_as_laid_between_film_shortest_in_plane_bond_and_face_shortest_repeat_degrees": 19.4, "k_mesh": [3, 2, 1], "crystals": ["Ta₂Si is indexed in I4/mcm, with a = 6.153 Å, c = 5.041 Å, as DFT relaxed it. It started from the Materials Project's entry mp-2783, which PET-MAD relaxed first."], "structure_relaxed_by_PET_MAD": {"cell_angstrom": [[2.502, 9.734, 0.0], [-11.32, 4.867, 0.0], [0.0, 0.0, 30.173]], "elements": ["Ta", "Ta", "Ta", "Ta", "Ta", "Si", "Si", "Si", "Si", "Si", "Ta", "Ta", "Ta", "Ta", "Ta", "Ta", "Ta", "Ta", "Ta", "Ta", "Si", "Si", "Si", "Si", "Si", "Ta", "Ta", "Ta", "Ta", "Ta", "Ta", "Ta", "Ta", "Ta", "Ta", "Si", "Si", "Si", "Si", "Si", "Ta", "Ta", "Ta", "Ta", "Ta", "Ta", "Ta", "Ta", "Ta", "Ta", "Si", "Si", "Si", "Si", "Si", "Ta", "Ta", "Ta", "Ta", "Ta", "Ta", "Ta", "Ta", "Ta", "Ta", "Si", "Si", "Si", "Si", "Si", "Ta", "Ta", "Ta", "Ta", "Ta", "Ta", "Ta", "Ta", "Ta", "Ta", "Si", "Si", "Si", "Si", "Si", "Ta", "Ta", "Ta", "Ta", "Ta", "Ta", "Ta", "Ta", "Ta", "Ta", "Ta", "Ta", "Ta", "Ta", "Ta", "Ta", "Ta", "Ta", "Ta", "Ta", "Ta", "Ta", "Ta", "Ta", "Ta", "Ta", "Ta", "Ta", "Ta", "Ta", "Ta", "Ta", "Ta", "Ta", "Ta", "Ta", "Ta", "Ta", "Ta", "Ta", "Ta", "Ta", "Ta", "Ta", "Ta", "Ta", "Ta", "Ta", "Ta", "Ta", "Ta", "Ta", "Ta", "Ta", "Ta", "Ta", "Ta", "Ta", "Ta", "Ta", "Ta", "Ta", "Ta", "Ta", "Ta"], "positions_angstrom": [[-7.037, 8.052, 5.583], [-8.3, 12.919, 5.583], [-0.745, 3.185, 5.583], [-2.009, 8.052, 5.583], [-5.773, 3.185, 5.583], [-4.469, 7.324, 5.5], [-5.733, 12.191, 5.5], [-9.498, 7.324, 5.5], [0.559, 7.324, 5.5], [-3.206, 2.457, 5.5], [-3.141, 5.078, 6.112], [-4.404, 9.945, 6.112], [-8.169, 5.078, 6.112], [-9.432, 9.945, 6.112], [0.624, 9.945, 6.112], [-5.733, 5.706, 7.254], [-6.996, 10.573, 7.254], [-10.761, 5.706, 7.254], [-0.705, 5.706, 7.254], [-1.968, 10.573, 7.254], [-5.654, 8.31, 7.668], [-6.917, 13.177, 7.668], [0.638, 3.444, 7.668], [-0.626, 8.31, 7.668], [-4.39, 3.444, 7.668], [-3.166, 7.62, 7.96], [-4.429, 12.487, 7.96], [-8.194, 7.62, 7.96], [1.862, 7.62, 7.96], [-1.903, 2.754, 7.96], [-3.175, 5.107, 9.278], [-4.438, 9.974, 9.278], [-8.203, 5.107, 9.278], [-9.466, 9.974, 9.278], [0.59, 9.974, 9.278], [-6.957, 9.272, 9.57], [-8.22, 14.139, 9.57], [-0.665, 4.405, 9.57], [-1.928, 9.272, 9.57], [-5.693, 4.405, 9.57], [-5.664, 7.001, 9.935], [-6.927, 11.867, 9.935], [-10.692, 7.001, 9.935], [-0.636, 7.001, 9.935], [-4.4, 2.134, 9.935], [-3.224, 7.63, 11.186], [-4.492, 12.498, 11.184], [-8.247, 7.61, 11.178], [1.807, 7.595, 11.162], [-1.964, 2.75, 11.173], [-1.899, 5.362, 11.567], [-3.166, 10.244, 11.565], [-6.912, 5.372, 11.561], [-8.194, 10.21, 11.567], [-0.645, 0.476, 11.552], [-5.687, 9.523, 11.898], [-9.434, 4.64, 11.876], [0.596, 4.607, 11.875], [-0.673, 9.501, 11.883], [-4.414, 4.657, 11.89], [-5.632, 7.07, 13.17], [-6.927, 11.893, 13.173], [-10.676, 7.01, 13.147], [-0.625, 7.026, 13.16], [-4.385, 2.191, 13.154], [-3.17, 6.332, 13.484], [-4.443, 11.198, 13.485], [-8.168, 6.316, 13.457], [-9.504, 11.104, 13.448], [-1.937, 1.428, 13.457], [-3.057, 8.97, 13.857], [-6.813, 4.073, 13.84], [-8.112, 8.887, 13.867], [1.829, 8.841, 13.809], [-1.819, 4.046, 13.857], [-5.713, 9.699, 15.254], [-9.549, 4.612, 14.82], [0.606, 4.5, 15.175], [-0.657, 9.518, 15.226], [-4.394, 4.793, 15.253], [-4.307, 7.566, 15.642], [-5.727, 12.343, 15.683], [-9.408, 7.11, 15.557], [0.645, 7.254, 15.635], [-3.05, 2.557, 15.635], [-1.848, 6.595, 15.643], [-3.091, 11.649, 15.614], [-6.764, 6.626, 15.649], [-8.219, 11.276, 15.594], [-0.613, 1.513, 15.608], [-14.166, 14.361, 17.412], [-15.83, 16.781, 17.929], [-7.273, 11.184, 17.96], [-9.276, 13.575, 17.4], [-11.341, 15.667, 17.744], [-13.246, 17.89, 17.843], [-15.189, 20.038, 17.95], [-6.563, 14.447, 17.572], [-8.4, 16.919, 17.861], [-10.482, 18.828, 17.378], [-12.45, 20.952, 17.799], [-16.854, 13.522, 17.848], [-5.718, 18.017, 17.521], [-7.707, 20.153, 17.709], [-12.106, 12.558, 17.881], [-14.404, 13.011, 20.001], [-16.366, 15.277, 20.098], [-7.819, 9.508, 20.07], [-9.713, 11.85, 19.996], [-11.639, 14.055, 20.061], [-13.588, 16.204, 20.016], [-15.504, 18.554, 20.111], [-6.954, 12.822, 20.04], [-8.901, 15.026, 19.992], [-10.796, 17.285, 19.98], [-12.748, 19.493, 20.089], [-14.687, 21.79, 20.095], [-6.148, 16.043, 19.948], [-8.052, 18.328, 20.048], [-10.007, 20.482, 20.01], [-13.996, 14.682, 22.343], [-15.927, 16.953, 22.343], [-7.371, 11.113, 22.343], [-9.302, 13.384, 22.343], [-11.232, 15.655, 22.343], [-13.162, 17.926, 22.343], [-15.093, 20.197, 22.343], [-6.538, 14.357, 22.343], [-8.468, 16.628, 22.343], [-10.398, 18.9, 22.343], [-12.329, 21.171, 22.343], [-16.76, 13.708, 22.343], [-5.704, 17.602, 22.343], [-7.634, 19.873, 22.343], [-12.066, 12.41, 22.343], [-14.413, 13.059, 24.673], [-16.344, 15.331, 24.673], [-7.788, 9.49, 24.673], [-9.719, 11.762, 24.673], [-11.649, 14.033, 24.673], [-13.579, 16.304, 24.673], [-15.51, 18.575, 24.673], [-6.954, 12.735, 24.673], [-8.885, 15.006, 24.673], [-10.815, 17.277, 24.673], [-12.746, 19.548, 24.673], [-14.676, 21.82, 24.673], [-6.121, 15.98, 24.673], [-8.051, 18.251, 24.673], [-9.981, 20.522, 24.673]]}, "structure_relaxed_by_DFT": {"cell_angstrom": [[2.502, 9.734, 0.0], [-11.32, 4.867, 0.0], [0.0, 0.0, 30.173]], "elements": ["Ta", "Ta", "Ta", "Ta", "Ta", "Si", "Si", "Si", "Si", "Si", "Ta", "Ta", "Ta", "Ta", "Ta", "Ta", "Ta", "Ta", "Ta", "Ta", "Si", "Si", "Si", "Si", "Si", "Ta", "Ta", "Ta", "Ta", "Ta", "Ta", "Ta", "Ta", "Ta", "Ta", "Si", "Si", "Si", "Si", "Si", "Ta", "Ta", "Ta", "Ta", "Ta", "Ta", "Ta", "Ta", "Ta", "Ta", "Si", "Si", "Si", "Si", "Si", "Ta", "Ta", "Ta", "Ta", "Ta", "Ta", "Ta", "Ta", "Ta", "Ta", "Si", "Si", "Si", "Si", "Si", "Ta", "Ta", "Ta", "Ta", "Ta", "Ta", "Ta", "Ta", "Ta", "Ta", "Si", "Si", "Si", "Si", "Si", "Ta", "Ta", "Ta", "Ta", "Ta", "Ta", "Ta", "Ta", "Ta", "Ta", "Ta", "Ta", "Ta", "Ta", "Ta", "Ta", "Ta", "Ta", "Ta", "Ta", "Ta", "Ta", "Ta", "Ta", "Ta", "Ta", "Ta", "Ta", "Ta", "Ta", "Ta", "Ta", "Ta", "Ta", "Ta", "Ta", "Ta", "Ta", "Ta", "Ta", "Ta", "Ta", "Ta", "Ta", "Ta", "Ta", "Ta", "Ta", "Ta", "Ta", "Ta", "Ta", "Ta", "Ta", "Ta", "Ta", "Ta", "Ta", "Ta", "Ta", "Ta", "Ta", "Ta", "Ta", "Ta"], "positions_angstrom": [[-7.037, 8.052, 5.583], [-8.3, 12.919, 5.583], [-0.745, 3.185, 5.583], [-2.009, 8.052, 5.583], [-5.773, 3.185, 5.583], [-4.469, 7.324, 5.5], [-5.733, 12.191, 5.5], [-9.498, 7.324, 5.5], [0.559, 7.324, 5.5], [-3.206, 2.457, 5.5], [-3.141, 5.078, 6.112], [-4.404, 9.945, 6.112], [-8.169, 5.078, 6.112], [-9.432, 9.945, 6.112], [0.624, 9.945, 6.112], [-5.733, 5.706, 7.254], [-6.996, 10.573, 7.254], [-10.761, 5.706, 7.254], [-0.705, 5.706, 7.254], [-1.968, 10.573, 7.254], [-5.654, 8.31, 7.668], [-6.917, 13.177, 7.668], [0.638, 3.444, 7.668], [-0.626, 8.31, 7.668], [-4.39, 3.444, 7.668], [-3.166, 7.62, 7.96], [-4.429, 12.487, 7.96], [-8.194, 7.62, 7.96], [1.862, 7.62, 7.96], [-1.903, 2.754, 7.96], [-3.175, 5.107, 9.278], [-4.438, 9.974, 9.278], [-8.203, 5.107, 9.278], [-9.466, 9.974, 9.278], [0.59, 9.974, 9.278], [-6.957, 9.272, 9.57], [-8.22, 14.139, 9.57], [-0.665, 4.405, 9.57], [-1.928, 9.272, 9.57], [-5.693, 4.405, 9.57], [-5.664, 7.001, 9.935], [-6.927, 11.867, 9.935], [-10.692, 7.001, 9.935], [-0.636, 7.001, 9.935], [-4.4, 2.134, 9.935], [-3.193, 7.64, 11.207], [-4.469, 12.501, 11.215], [-8.226, 7.617, 11.208], [1.828, 7.615, 11.193], [-1.929, 2.764, 11.19], [-1.906, 5.372, 11.567], [-3.174, 10.248, 11.566], [-6.919, 5.364, 11.571], [-8.2, 10.224, 11.568], [-0.649, 0.488, 11.558], [-5.695, 9.548, 11.873], [-9.449, 4.667, 11.864], [0.587, 4.64, 11.86], [-0.67, 9.531, 11.862], [-4.415, 4.678, 11.87], [-5.653, 7.044, 13.171], [-6.939, 11.885, 13.204], [-10.692, 6.998, 13.16], [-0.648, 7.021, 13.174], [-4.411, 2.182, 13.163], [-3.186, 6.333, 13.491], [-4.448, 11.198, 13.495], [-8.183, 6.311, 13.476], [-9.515, 11.124, 13.455], [-1.949, 1.446, 13.457], [-3.071, 8.966, 13.85], [-6.853, 4.08, 13.869], [-8.151, 8.898, 13.851], [1.81, 8.871, 13.821], [-1.847, 4.063, 13.854], [-5.735, 9.708, 15.221], [-9.583, 4.637, 14.878], [0.572, 4.565, 15.18], [-0.663, 9.554, 15.245], [-4.395, 4.832, 15.294], [-4.342, 7.569, 15.62], [-5.755, 12.341, 15.705], [-9.436, 7.174, 15.554], [0.62, 7.282, 15.61], [-3.094, 2.573, 15.595], [-1.88, 6.61, 15.657], [-3.115, 11.646, 15.639], [-6.8, 6.7, 15.639], [-8.249, 11.289, 15.594], [-0.663, 1.574, 15.613], [-14.239, 14.26, 17.291], [-15.826, 16.786, 17.942], [-7.259, 11.25, 17.914], [-9.319, 13.618, 17.404], [-11.345, 15.724, 17.732], [-13.23, 17.88, 17.823], [-15.16, 19.99, 17.859], [-6.596, 14.55, 17.584], [-8.398, 16.954, 17.842], [-10.524, 18.802, 17.349], [-12.46, 21.008, 17.833], [-16.89, 13.525, 17.816], [-5.75, 18.037, 17.543], [-7.718, 20.216, 17.697], [-12.094, 12.609, 17.858], [-14.454, 13.062, 19.981], [-16.443, 15.299, 20.055], [-7.867, 9.545, 20.028], [-9.753, 11.891, 19.965], [-11.673, 14.086, 20.04], [-13.638, 16.243, 19.999], [-15.554, 18.594, 20.062], [-7.003, 12.862, 20.013], [-8.931, 15.065, 19.962], [-10.829, 17.316, 19.956], [-12.797, 19.522, 20.058], [-14.732, 21.82, 20.048], [-6.198, 16.079, 19.924], [-8.1, 18.37, 20.017], [-10.058, 20.53, 19.982], [-14.04, 14.718, 22.249], [-15.97, 16.989, 22.249], [-7.415, 11.149, 22.249], [-9.345, 13.42, 22.249], [-11.276, 15.691, 22.249], [-13.206, 17.962, 22.249], [-15.136, 20.234, 22.249], [-6.581, 14.393, 22.249], [-8.511, 16.664, 22.249], [-10.442, 18.936, 22.249], [-12.372, 21.207, 22.249], [-16.804, 13.744, 22.249], [-5.747, 17.638, 22.249], [-7.678, 19.909, 22.249], [-12.11, 12.446, 22.249], [-14.457, 13.096, 24.579], [-16.387, 15.367, 24.579], [-7.832, 9.526, 24.579], [-9.762, 11.798, 24.579], [-11.693, 14.069, 24.579], [-13.623, 16.34, 24.579], [-15.553, 18.611, 24.579], [-6.998, 12.771, 24.579], [-8.928, 15.042, 24.579], [-10.859, 17.313, 24.579], [-12.789, 19.585, 24.579], [-14.72, 21.856, 24.579], [-6.164, 16.016, 24.579], [-8.094, 18.287, 24.579], [-10.025, 20.558, 24.579]]}, "run_times": ["search of a film's placings with PET-MAD (150 atoms): 94 s on 16 vCPUs (AMD EPYC).", "r²SCAN+rVV10 relaxation of a slab, 5 runs (60 to 150 atoms): 68 to 971 s each on 16 vCPUs (Intel Xeon)."]}